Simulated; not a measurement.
{"formula": "YZrO3", "space_group": "C2", "property": "relaxed structure and formation energy", "method": {"name": "r²SCAN", "program": "dft", "known_error": "On oxides and halides in our tests, it missed measured formation enthalpies by 0.07 eV per atom and volumes by 1% on average. Its competing phases and elements may have used one too. Put on one zero, their energies agreed within 0.13 meV per atom in nine of ten, but about one magnetic run in fifty ended in another state."}, "notes": ["A learned potential took the relaxation's first steps, and DFT finished it. No distortion of lower symmetry was looked for, except any that an order of spins or orbitals brings, so the crystal may be unstable against one.", "The hull is built from a list of measured and predicted phases of these elements, in the same method. Most of those were relaxed by a learned potential and then loosely by DFT, which in a few left the potential's cell as it was.", "In our tests the cohesive energies of 22 transition metals missed by 0.4 eV per atom on average, and a compound carries its elements' errors in proportion.", "A label such as Y1 counts that element's sites, in the structure's order.", "The formation energy is relative to hcp Y (ferromagnetic in r²SCAN, unlike the real metal; the moments lower that metal by about 40 meV per Y atom), ω-Zr (lower in r²SCAN than its usual form) and O₂ molecules.", "The relaxed crystal is itself among the listed phases, one from the Materials Project."], "caution": "Some of these results are doubtful; see the notes after them.", "structure": {"cell": {"a": 14.656, "b": 10.292, "c": 10.336, "beta": 134.8}, "sites": [["Y", "2a", 0, 0, 0], ["Y", "2a", 0, 0.4982, 0], ["Y", "4c", 0.0213, 0.2134, 0.7583], ["Y", "4c", 0.0207, 0.7142, 0.2826], ["Y", "4c", 0.2316, 0.9823, 0.461], ["Zr", "2b", 0, 0.4646, 0.5], ["Zr", "2b", 0, 0.968, 0.5], ["Zr", "4c", 0.2286, 0.4822, 0.9979], ["Zr", "4c", 0.2363, 0.7163, 0.7608], ["Zr", "4c", 0.2386, 0.215, 0.7173], ["O", "4c", 0.1135, 0.8464, 0.2172], ["O", "4c", 0.1161, 0.3515, 0.0067], ["O", "4c", 0.1187, 0.338, 0.4819], ["O", "4c", 0.1232, 0.1407, 0.2397], ["O", "4c", 0.1254, 0.5916, 0.5353], ["O", "4c", 0.1281, 0.6257, 0.9997], ["O", "4c", 0.1304, 0.086, 0.7255], ["O", "4c", 0.1304, 0.8399, 0.786], ["O", "4c", 0.1444, 0.5833, 0.2758], ["O", "4c", 0.1478, 0.8501, 0.5417], ["O", "4c", 0.1502, 0.0765, 0.0107], ["O", "4c", 0.1603, 0.3518, 0.7804]], "relaxed_in": "r²SCAN", "before_relaxation": {"source": "a calculated one from the Alexandria database", "space_group": "C2", "cell": {"a": 14.793, "b": 10.392, "c": 10.434, "beta": 134.75}, "sites": [["Y", "2a", 0, 0, 0], ["Y", "2a", 0, 0.4986, 0], ["Y", "4c", 0.0214, 0.2128, 0.7582], ["Y", "4c", 0.0207, 0.7139, 0.2831], ["Y", "4c", 0.2311, 0.9823, 0.4605], ["Zr", "2b", 0, 0.4641, 0.5], ["Zr", "2b", 0, 0.967, 0.5], ["Zr", "4c", 0.2276, 0.4821, 0.9965], ["Zr", "4c", 0.2364, 0.7166, 0.7613], ["Zr", "4c", 0.2387, 0.2157, 0.7168], ["O", "4c", 0.1128, 0.8465, 0.217], ["O", "4c", 0.1149, 0.3513, 0.0052], ["O", "4c", 0.1197, 0.3372, 0.4812], ["O", "4c", 0.123, 0.1398, 0.2405], ["O", "4c", 0.1252, 0.5916, 0.5353], ["O", "4c", 0.1277, 0.6259, 0.9984], ["O", "4c", 0.1298, 0.0862, 0.7242], ["O", "4c", 0.1311, 0.8391, 0.7875], ["O", "4c", 0.1447, 0.583, 0.276], ["O", "4c", 0.1475, 0.8507, 0.5415], ["O", "4c", 0.1502, 0.0763, 0.011], ["O", "4c", 0.1596, 0.3524, 0.7788]]}}, "values": {"formation_energy_eV_per_atom": -3.574, "energy_above_hull_meV_per_atom": 87, "cohesive_energy_eV_per_atom": 7.24, "band_gap_eV": 0.69, "gap_is_direct": false, "least_direct_gap_eV": 0.73, "density_g_per_cm3": 5.48, "volume_Å3_per_atom": 13.83, "magnetic_order": "none", "dimensions_of_bonding": 3, "is_polar": true, "nearest_neighbours_Å": {"Zr–O": 2.07, "Y–O": 2.19}, "neighbours": {"Y1 and Y2": "6 O at 2.21 to 2.29 Å", "Y3": "6 O at 2.20 to 2.36 Å, 7 Zr at 3.49 to 3.57 Å and 2 Y at 3.50 and 3.56 Å", "Y4": "6 O at 2.21 to 2.36 Å", "Y5": "6 O at 2.19 to 2.36 Å, 4 Y at 3.39 to 3.56 Å and 5 Zr at 3.51 to 3.69 Å", "Zr1 and Zr2": "6 O at 2.07 to 2.48 Å", "Zr3, Zr4 and Zr5": "6 O at 2.08 to 2.29 Å", "O1, O4 and O9": "1 Zr at 2.15 to 2.22 Å and 3 Y at 2.19 to 2.34 Å", "O2, O3, O5, O6, O10 and O11": "2 Zr at 2.07 to 2.28 Å and 2 Y at 2.20 to 2.36 Å", "O7": "3 Zr (1 at 2.07, 1 at 2.11 and 1 at 2.29 Å) and 1 Y at 2.27 Å", "O8": "3 Zr (1 at 2.16, 1 at 2.21 and 1 at 2.48 Å) and 1 Y at 2.21 Å", "O12": "3 Zr (1 at 2.17, 1 at 2.18 and 1 at 2.38 Å) and 1 Y at 2.36 Å"}, "shortest_distances_of_other_pairs_Å": {"Y–Zr": 3.37, "Zr–Zr": 3.49}, "lowest_mixture_of_other_formulas": [{"formula": "Y4Zr3O12", "space_group": "P-1", "share_of_atoms": 0.633, "formation_energy_eV_per_atom": -3.844, "structure_is_from": "the Materials Project"}, {"formula": "ZrO", "space_group": "P-62m", "share_of_atoms": 0.2, "formation_energy_eV_per_atom": -2.905, "structure_is_by_analogy": true}, {"formula": "Y2O3", "space_group": "Ia-3", "share_of_atoms": 0.167, "formation_energy_eV_per_atom": -3.871, "structure_is_from": "the Materials Project"}], "energy_above_that_mixture_meV_per_atom": 87}, "notes_on_the_results": {"notes": ["With a gap as narrow as this crystal's, r²SCAN can put the wrong valley lowest, as it does in Ge.", "Through its 6 O, each Y shares edges with 1 to 4 Y and 2 to 5 Zr, and corners with 1 to 4 Y (Y–O–Y 103 to 128°) and 2 to 5 Zr. Through its 6 O, each Zr shares edges with 2 to 4 Y and 2 to 4 Zr, and corners with 2 to 4 Y and 2 to 4 Zr (Zr–O–Zr 107 to 139°).", "Learned potentials relaxed some other structures of this formula and put them higher, and DFT didn't calculate them, so one may still be lower. The nearest is in space group I2_12_12_1, and is estimated to lie about 40 meV per atom higher.", "No lower state came from starting with parallel or opposed spins. The first, coarse run had moments, which died in the relaxation.", "The band gap is indirect, from the zone-boundary point k = (1, 0, −0.5) to the zone-boundary point k = (1, 0, 0). The least direct gap lies at Γ. Here k is in the reciprocal axes of the conventional cell.", "At its size, the gap in r²SCAN is typically 20 to 40% too narrow, by our tests, and can be under half the real one."]}, "run_times": {"relaxation_and_ground_state": ["The learned potential PET-MAD, first guess at the structure, which DFT may not use (40 atoms): 12 s on 4 vCPUs (Intel Xeon).", "r²SCAN single point, 3 runs (40 atoms): from 14 s (3×3×3 k-mesh, light settings) to 60 s (24 k-points, spin-polarised) on 16 vCPUs, summing to 1.9 min.", "r²SCAN single point, 2 runs (40 atoms): 4 s (3×3×3 k-mesh, spin-polarised, light settings) and 4 s (128 k-points) on one H100 GPU.", "r²SCAN relaxation (40 atoms, 32 k-points, spin-polarised, 12 steps): 11 s on one H100 GPU.", "r²SCAN relaxation (40 atoms, 32 k-points, spin-polarised, 9 steps): 11 min on 16 vCPUs (Intel Xeon).", "r²SCAN single point with band energies (40 atoms, 45 k-points, bands at 69 k-points): 2.1 min on 4 vCPUs (AMD EPYC 9R45).", "r²SCAN single point with band energies (40 atoms, 45 k-points, bands at 23 k-points): 4 s on one H100 GPU.", "Together these used 3.7 vCPU-hours and 23 s of an H100."]}}